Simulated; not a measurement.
{"formula": "CoPtGe", "space_group": "P2_1/m", "property": "plasma frequency and Fermi velocity", "method": {"name": "r²SCAN", "program": "The DFT code and BoltzTraP2 26.3.1", "known_error": "In our tests on 28 metals, its plasma frequencies missed the measured ones by 13% in the median and were mostly too high, most of all in the magnets Fe and FeSn, at 1.7 and 2.6 times the measured."}, "notes": ["BoltzTraP2 interpolated the bands from 699 irreducible k-points. The sums over the Fermi surface are at 300 K, without spin–orbit coupling. The plasma frequency is Drude's, unscreened. All electrons are taken to have one mean free path λ, which isn't calculated. Correlations that make electrons heavier are left out.", "These are the figures of the magnetic order that is given, and can change much with that order.", "The remaining notes are on the crystal's structure and ground state.", "r²SCAN puts the magnetic metals Cr, Fe and Co too low in energy beside many of their compounds, so one that has been made can seem unstable, most of all where that element is among its competing phases.", "r²SCAN can give a metal moments that are too large, or that the real one lacks, and can choose the wrong order."], "caution": "The crystal's structure or ground state is in some doubt; see the notes after the results.", "structure": {"cell": {"a": 3.852, "b": 3.649, "c": 5.986, "beta": 100}, "sites": [["Co", "2e", 0.2283, 0.25, 0.4994], ["Pt", "2e", 0.8129, 0.25, 0.8402], ["Ge", "2e", 0.6617, 0.25, 0.2272]], "relaxed_in": "r²SCAN", "starting_structure": "a calculated one from the Alexandria database"}, "values": {"plasma_frequency_eV": 4.42, "rms_fermi_velocity_1e5_m_per_s": 4.66, "resistivity_times_mean_free_path_1e-16_ohm_m2": 15.1, "lowest_plasma_frequency_eV": 3.8, "highest_plasma_frequency_eV": 5.0, "resistivity_times_mean_free_path_along_best_axis_1e-16_ohm_m2": 12.7, "resistivity_times_mean_free_path_along_worst_axis_1e-16_ohm_m2": 18.2, "spin_polarisation_of_current_percent": 63}, "ground_state": {"method": "r²SCAN", "program": "dft", "energy_above_hull_meV_per_atom": 117, "magnetic_order": "ferromagnetic", "kind_of_order_is_decided_in_this_method": false}, "notes_on_the_results": {"notes": ["The plasma frequency is 5.00 eV at 25° from [10−1], 4.38 along b and 3.80 along [101], with a root mean square of 4.42.", "The resistivity times λ is 12.7 × 10⁻¹⁶ Ω m² at 12° from [10−1], 15.4 along b and 18.2 at 13° from [101], with a harmonic mean of 15.1.", "The mean plasma frequency is 3.99 eV for the majority spin and 1.90 eV for the minority spin, which add in squares. In these sums the two spins have 0.13 and 0.35 states per eV and atom, with root-mean-square velocities of 8.15 and 2.34 × 10⁵ m/s. With one relaxation time, the current's spin polarisation is 63%, in favour of the majority spin.", "The remaining notes are on the crystal's structure and ground state.", "The crystal's relaxation began in space group P4/nmm with 6 atoms in the primitive cell, and didn't keep that symmetry.", "The magnetic order is undecided, since the lowest states are too close to rank with confidence."]}, "run_times": {"this_property": ["r²SCAN single point with band energies, 3 runs (6 atoms, 1,040 k-points, spin-polarised): from 22 s (bands at 248 k-points) to 40 s (bands at 320 k-points) on 16 vCPUs (Intel Xeon), summing to 86 s.", "BoltzTraP2, band interpolation and Boltzmann transport, 2 runs (6 atoms, 8 bands): 16 s (248 irreducible k-points) and 17 s (699 irreducible k-points) on 4 vCPUs (AMD EPYC).", "Together these used 25 vCPU-minutes."]}}